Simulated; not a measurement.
{"step": "Si–H → bare Si + H in a nearby bond, in a cell of charge +1", "site": "a dangling bond on Si, backed by three Si", "place": "0.6 Å into the Si from interface 1, the upper (001) face of Si under HfSiO₄", "stack": "HfSiO₄ on Si(001)", "series": ["H that leaves one passivated site, to end in a nearby bond (at H114, a dangling bond on Si, backed by three Si) in a stack of HfSiO₄ on Si(001), by the charge", "the step X–H → bare X + H in a nearby bond, in a cell of charge +1 (X is the site's own atom), at the dangling bonds in a stack of HfSiO₄ on Si(001)"], "model": "The clean cell has 234 atoms and is 10.9 × 10.9 Å in the plane. It repeats 17 Å of Si and 16 Å of amorphous HfSiO₄, with no vacuum. The cell is a periodic stack of 17 Å of Si(001), at its own r²SCAN lattice in the plane, and 16 Å of amorphous HfSiO₄, of about 5.5 g/cm³. The channel's two faces have 24 Si–O and 4 Si–H bonds, and 2 Si–Si between their own atoms. The film has just enough oxygen to close every shell. The learned potentials NEP89 and PET-MAD melted the film and cooled it over about 160 ps, with restraints that kept the faces' chosen bonds, the layers and a small dipole, and kept it from crystallising. It was chosen from several such quenches for a clean gap and a weak field in the channel, in r²SCAN. r²SCAN made and undid 24 defects in it, to let it settle, and relaxed its atoms and its period. A real interface has many local structures, and this is only one model.", "method": "Plane-wave PAW DFT in our DFT code, with waves that fade out about a cutoff of 510 eV and end at 561, the one k-point (¼, ¼, ¼) and 0.01 eV of Gaussian smearing. A model of springs sketched routes for this step, with its possible partners and the sides from which they meet. A learned potential followed those, and proposed 4 routes. The meta-GGA r²SCAN took a single point at each one's top, and relaxed the ends of each, with all atoms free in a fixed lattice. It ran a climbing-image nudged elastic band of five inner images on 3 of them, and the one with about the lowest top is given, with a preference for the named bonds and for low ends. The screened hybrid HSE06 then relaxed that route's ends and band again. The values in the double range-separated hybrid HISS are single points on HSE06's structures. A charge's periodic images are removed by this study's own solution of Komsa and Pasquarello's model for layered dielectrics. A band edge is the bulk's in the same functional, lined up by the potential in its layer. Every functional's start, top and end were solved with a search for lower electronic states. This is one step at one site of one model, and another mechanism can be lower. The energies have no vibrations, tunnelling or temperature.", "known_errors": "Against 10 measured activation energies of H₂'s reaction with dangling bonds and of the H's loss, with zero-point terms, HSE06 was 0.35 eV off on average (16% of their size). That missed our marks, but beat predicting no change between like cases. The others' mean misses were: HISS 0.36 eV (17%), r²SCAN 0.39 eV (18%). At the Si and Ge of a channel, its barriers counted from H₂ in the gas were on average 0.33 eV too low (21%), and its energies to free an H atom 0.48 eV too high (18%). Some of the measured barriers count from H₂ dissolved in the oxide, which could move that first error by 0.1 eV (6%) either way. Those are all in Si, SiGe, SiC or SiO₂, and no other material's, passivant's or step's energy was checked. In 162 cases drawn at random, a wider search from another seed found a top over 0.1 eV lower in r²SCAN for 11, by up to 1.05 eV (65% of its barrier). In 124 cases, VASP's r²SCAN barrier on the same structures differed by 0.01 eV on average (0.9%).", "notes": ["In HSE06, HISS and r²SCAN the start has a hole in the stack's own bands, or on atoms further from the site. Its energy then may depend on this thin cell, so no barrier or reaction energy uses it."], "conventions": "The reaction energy is the end's less the start's. Each is this route's own local minimum, with the reactants or the products side by side, and their lowest form can lie well under it. Atoms keep their numbers in the clean stack, but for added ones and the site's own H, which follow those, and z runs across the layers. Each near atom is given in one periodic image, so a bond may cross the cell's edge. An IAO charge is an atom's charge in our DFT code's intrinsic atomic orbitals. This thin cell's gap is wider than the bulk's, so it can hold a carrier on atoms that it would leave in a thick layer.", "bonds_in_HSE06": {"broken": ["Si93–Si102", "Si103–H235"], "formed": ["Si93–H235", "Si102–H235"]}, "reverse_barrier_eV": {"HSE06": 0.93, "HISS": 1.09, "r²SCAN": 0.88}, "eV over the neutral passivated site alone and a hole at the valence edge of Si": {"top": {"HSE06": 2.2, "HISS": 2.19, "r²SCAN": 2.3}, "end": {"HSE06": 1.26, "HISS": 1.1, "r²SCAN": 1.42}}, "paths": {"HSE06": {"distance_along_it_angstrom": [0.0, 0.54, 1.21, 1.82, 2.45, 3.2, 3.9], "uncorrected_energy_eV": [0.0, 0.12, 0.76, 1.53, 2.01, 1.28, 1.08], "lengths_angstrom": {"Si93–Si102": [2.42, 2.43, 2.44, 2.42, 2.6, 2.9, 3.09], "Si93–H235": [3.21, 2.97, 2.47, 1.88, 1.59, 1.63, 1.62], "Si102–H235": [4.23, 3.81, 3.26, 2.86, 2.29, 1.71, 1.67], "Si103–H235": [1.48, 1.48, 1.48, 1.57, 2.02, 2.71, 3.06]}}, "r²SCAN": {"distance_along_it_angstrom": [0.0, 0.55, 1.21, 1.8, 2.4, 3.13, 3.87], "uncorrected_energy_eV": [0.0, 0.12, 0.71, 1.62, 2.1, 1.45, 1.22], "lengths_angstrom": {"Si93–Si102": [2.42, 2.43, 2.44, 2.43, 2.6, 2.88, 3.09], "Si93–H235": [3.21, 2.99, 2.49, 1.93, 1.59, 1.63, 1.63], "Si102–H235": [4.23, 3.8, 3.22, 2.82, 2.29, 1.72, 1.66], "Si103–H235": [1.48, 1.48, 1.48, 1.55, 2.03, 2.7, 3.07]}}}, "hydrogen's_vibrations_in_r²SCAN": {"moving_atoms_with_all_others_held": ["H235"], "harmonic_modes_per_cm": {"start": [580, 618, 2192], "top": ["845i", 626, 1623], "end": [663, 922, 1682]}, "zero_point_energy_to_add_eV": {"barrier": {"H": -0.071, "D": -0.05}, "reverse_barrier": {"H": -0.063, "D": -0.045}, "reaction_energy": {"H": -0.008, "D": -0.005}}}, "rates": {"about": "Estimates as (kT/h) exp(−barrier/kT), with any zero-point term above, and with no entropy or tunnelling. They are for atoms that already lie as at that end, so the supply of a reactant isn't in them. A barrier under 0.15 eV has none, nor has a path with no top between its ends, or an end that is held or that lies over a dip. The isotope ratio is from the harmonic partition functions of the modes above. An error of 0.1 eV is a factor of 18 at 125 °C, and of 6 at 400 °C.", "reverse at 125 °C": {"log10_per_second": {"HSE06": 1.9, "HISS": -0.1, "r²SCAN": 2.6}, "spread_in_decades": 2.7, "rate_over_that_with_D_for_every_moving_H": 1.8}, "reverse at 400 °C": {"log10_per_second": {"HSE06": 6.7, "HISS": 5.5, "r²SCAN": 7.0}, "spread_in_decades": 1.5, "rate_over_that_with_D_for_every_moving_H": 1.6}}, "electrons_in_HSE06": {"gap of Si, eV": 1.13, "start": {"iao_charges": {"H235": -0.04, "Si103": 0.07, "Si93": -0.09, "Si102": 1.1}, "hirshfeld_spins": {"Si89": 0.03, "Si99": 0.03, "Si73": 0.02, "Si81": 0.02}}, "top": {"iao_charges": {"H235": 0.05, "Si103": 0.02, "Si93": 0.0, "Si102": 1.15}, "hirshfeld_spins": {"Si103": 0.49}, "localised orbitals over the valence edge of Si": [{"eV": -0.58, "spin": "up", "filling": 1.0, "largest_shares": {"Si103": 0.25, "H235": 0.05, "Si93": 0.04, "Si87": 0.04}}, {"eV": 0.57, "spin": "down", "filling": 0.0, "largest_shares": {"Si103": 0.25, "Si93": 0.08, "H235": 0.08, "Si88": 0.06}}]}, "end": {"iao_charges": {"H235": -0.15, "Si103": -0.01, "Si93": 0.2, "Si102": 1.28}, "hirshfeld_spins": {"Si103": 0.57}, "localised orbitals over the valence edge of Si": [{"eV": 0.65, "spin": "down", "filling": 0.0, "largest_shares": {"Si103": 0.36, "Si93": 0.09}}]}}, "ends_in_HSE06": {"start": [{"atom": "H235", "bonds_angstrom": {"Si103": 1.482}}, {"atom": "Si103", "bonds_angstrom": {"H235": 1.482, "Si92": 2.342, "Si93": 2.345, "Si104": 2.39}, "bond_angles_degrees": [106.0, 106.2, 106.5, 111.8, 112.0, 113.8]}, {"atom": "Si93", "bonds_angstrom": {"Si103": 2.345, "Si88": 2.373, "Si85": 2.374, "Si102": 2.42}, "bond_angles_degrees": [96.0, 101.7, 106.0, 114.2, 116.4, 118.1]}, {"atom": "Si102", "bonds_angstrom": {"O113": 1.598, "O106": 1.647, "Si94": 2.348, "Si93": 2.42}, "bond_angles_degrees": [101.5, 102.8, 104.9, 106.2, 113.9, 127.9]}], "end": [{"atom": "H235", "bonds_angstrom": {"Si93": 1.62, "Si102": 1.672}, "bond_angles_degrees": [139.2]}, {"atom": "Si103", "bonds_angstrom": {"Si93": 2.31, "Si92": 2.311, "Si104": 2.378}, "bond_angles_degrees": [107.1, 108.2, 111.1]}, {"atom": "Si93", "bonds_angstrom": {"H235": 1.62, "Si103": 2.31, "Si85": 2.348, "Si88": 2.352}, "bond_angles_degrees": [99.6, 100.8, 102.8, 113.2, 114.2, 125.8]}, {"atom": "Si102", "bonds_angstrom": {"O113": 1.567, "O106": 1.612, "H235": 1.672, "Si94": 2.3}, "bond_angles_degrees": [100.6, 105.2, 106.6, 107.1, 112.6, 123.1]}]}, "near_atoms_in_HSE06_angstrom": {"start": {"H235": [-1.31, 1.27, 1.12], "Si93": [0.05, -0.15, -1.4], "Si103": [-0.93, 1.64, -0.26], "Si102": [1.81, -1.27, -0.17], "O106": [2.81, -0.03, 0.24], "O113": [1.67, -2.18, 1.13], "Si104": [0.77, 3.31, -0.07], "Si85": [-1.4, -1.48, -2.73], "Si88": [1.3, 1.17, -2.93], "O115": [1.09, 3.31, 1.53], "O112": [-1.21, -3.42, 1.15], "O183": [1.78, -0.59, 3.48], "Si96": [2.53, 2.6, -1.55], "O135": [-2.2, 0.83, 3.29], "Si99": [3.84, 1.08, -0.39], "Si92": [-2.7, 2.65, -1.42], "Si94": [2.75, -2.79, -1.7], "Hf214": [2.28, -2.51, 3.01], "Si191": [-2.29, -0.59, 4.05], "Si79": [-0.06, 2.61, -4.21], "Si74": [-2.72, -0.11, -4.15], "Si87": [-1.39, 4.02, -2.82], "O209": [-2.4, 3.52, 3.09], "Si127": [-3.03, 2.16, 3.76], "Si81": [4.1, -1.47, -3.04], "Si97": [4.19, -4.05, -0.4], "H108": [3.43, -4.79, 0.64], "O107": [5.23, -2.98, 0.32]}, "top, those over 0.1 Å from the start": {"H235": [0.0, 0.0, 0.0], "Si93": [0.03, -0.15, -1.58], "Si103": [-0.87, 1.76, -0.49], "Si88": [1.39, 1.24, -2.96]}, "end, those over 0.1 Å from the start": {"H235": [0.52, -0.89, -0.52], "Si93": [-0.2, 0.04, -1.64], "Si103": [-0.99, 1.77, -0.33], "Si102": [2.06, -1.41, -0.11], "O113": [1.86, -2.29, 1.17], "Si85": [-1.52, -1.5, -2.82], "Si92": [-2.78, 2.7, -1.44], "Hf214": [2.35, -2.55, 3.1]}}, "other_routes_in_r²SCAN": ["Its top lies 0.14 eV over the given one's.", "Its top lies 0.16 eV over the given one's."], "run_times": ["r²SCAN relaxation in our DFT code (234 atoms): 97 s on 16 vCPUs (AMD EPYC).", "r²SCAN single point with a search for lower states in our DFT code, 4 runs (234 atoms): 191 to 445 s each on 16 vCPUs (AMD EPYC).", "sketches of the reaction's routes from a model of springs: 5 s on 2 vCPUs (AMD EPYC).", "searches for saddles and their ends with a learned potential, and not DFT (234 atoms): 35 s on one shared H100.", "r²SCAN single point in our DFT code, 4 runs (234 atoms): 82 to 215 s each on 16 vCPUs (AMD EPYC 9755, AMD EPYC 9R45, Intel Xeon 6975P-C).", "r²SCAN relaxation of a reaction's end in our DFT code, 8 runs (234 atoms): 182 to 415 s each on 16 vCPUs (AMD EPYC, AMD EPYC 9755, Intel Xeon).", "r²SCAN elastic band in our DFT code, 3 runs (234 atoms): 1,095 to 2,006 s each on 32 vCPUs (AMD EPYC, Intel Xeon).", "HSE06 relaxation in our DFT code (234 atoms): 419 s on 16 vCPUs (AMD EPYC).", "HSE06 single point with a search for lower states in our DFT code (234 atoms): 46 s on one H200.", "HSE06 relaxation of a reaction's end in our DFT code, 2 runs (234 atoms): 1,924 to 1,936 s each on 16 vCPUs (Intel Xeon).", "HSE06 elastic band in our DFT code (234 atoms): 226 s on one H100.", "HSE06 single point with a search for lower states in our DFT code, 3 runs (234 atoms): 44 to 58 s each on one H100.", "HISS single point with a search for lower states in our DFT code, 4 runs (234 atoms): 57 to 94 s each on one H100.", "r²SCAN displacements of hydrogen in our DFT code, 3 runs (234 atoms): 416 to 483 s each on 16 vCPUs (AMD EPYC, Intel Xeon)."]}